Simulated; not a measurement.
{"formula": "Ac5W2O12", "space_group": "P1", "property": "magnetic ground state among collinear orders", "method": {"name": "r²SCAN+U (U = 3 eV on W)", "program": "dft", "known_error": "On oxides and halides with a U in our tests, it told rightly whether a magnet has a net moment or is an antiferromagnet in 158 of 184, missed measured ordered moments by 0.3 μB on average, and gave an order to 10 of 11 that really have none."}, "notes": ["The moments are spins alone, and a site's is that within a sphere whose radius is about 0.4 of its atom's shortest bond. That holds only a third to three quarters of a 4d or 5d ion's spin.", "A label such as W2 counts that element's sites, in the structure's order.", "The values with spin–orbit coupling rest on a further run, with no atom moved and the spins started along c. All the others leave it out.", "The gap in r²SCAN+U may be too narrow, but a U on Mo or W can also open a gap in a crystal that is really a metal.", "The magnetic orders were compared without spin–orbit coupling, which is strong on W, and can change which is lowest.", "With a U, an order of the d orbitals can distort a crystal far more than it really does."], "caution": "Some of these results are doubtful; see the notes after them.", "structure": {"cell": {"a": 6.331, "b": 7.355, "c": 8.045, "alpha": 74.51, "beta": 89.99, "gamma": 64.54}, "sites": [["Ac", "1a", 0, 0, 0], ["Ac", "1a", 0.0009, 0.0085, 0.5225], ["Ac", "1a", 0.31, 0.3863, 0.6683], ["Ac", "1a", 0.6137, 0.7711, 0.3314], ["Ac", "1a", 0.6231, 0.7646, 0.8086], ["W", "1a", 0.0619, 0.3859, 0.1693], ["W", "1a", 0.5384, 0.3857, 0.1655], ["O", "1a", 0.1995, 0.0699, 0.2404], ["O", "1a", 0.2173, 0.0719, 0.7488], ["O", "1a", 0.3066, 0.3826, 0.3373], ["O", "1a", 0.3094, 0.3885, 0.9933], ["O", "1a", 0.4038, 0.6959, 0.5875], ["O", "1a", 0.4139, 0.6851, 0.0924], ["O", "1a", 0.713, 0.0769, 0.7444], ["O", "1a", 0.7137, 0.0865, 0.2408], ["O", "1a", 0.7911, 0.3896, 0.3297], ["O", "1a", 0.8013, 0.3828, 0.0074], ["O", "1a", 0.8839, 0.7014, 0.0882], ["O", "1a", 0.903, 0.7003, 0.5837]], "relaxed_in": "r²SCAN+U (U = 3 eV on W)", "starting_structure": "a calculated one from the Alexandria database"}, "values": {"magnetic_order": "antiferromagnetic", "kind_of_order_is_decided_in_this_method": true, "net_moment_μB_per_formula_unit": 0.0, "site_moments_μB": {"W2": [0.42, -0.42], "W1": [0.89, -0.89], "O9": [0.03, -0.03]}, "with_spin_orbit": {"sizes_of_spin_moments_μB": {"W": {"from": 0.41, "to": 0.87}}}, "without_it_on_the_same_k_points": {"sizes_of_spin_moments_μB": {"W": {"from": 0.42, "to": 0.89}}}, "list_of_orders": [{"order": "the ground state's order (spins opposed in all of the W–W pairs at 3.11 Å, none at 3.30 Å, half at 6.62 Å and all at 7.99 Å)", "energy_meV_per_magnetic_atom": -6.2}, {"order": "spins opposed in all of the W–W pairs at 3.11 Å, none at 3.30 Å, half at 6.62 Å and none at 7.99 Å", "energy_meV_per_magnetic_atom": -6.2}, {"order": "spins opposed in none of the W–W pairs at 3.11 Å, none at 3.30 Å, all at 6.62 Å and none at 7.99 Å", "energy_meV_per_magnetic_atom": -0.7}, {"order": "spins opposed in none of the W–W pairs at 3.11 Å, none at 3.30 Å, all at 6.62 Å and all at 7.99 Å", "energy_meV_per_magnetic_atom": -0.7}, {"order": "parallel spins", "energy_meV_per_magnetic_atom": 0}]}, "ground_state": {"method": "r²SCAN+U", "program": "dft", "energy_above_hull_meV_per_atom": 33}, "notes_on_the_results": {"notes": ["By their coarse meshes of k-points, the list's energies can be several meV off.", "The crystal's structure is within 0.1 Å of space group C2.", "The crystal's relaxation began in space group C2/m with 19 atoms in the primitive cell, and didn't keep that symmetry.", "The lowest calculated mixture of competing phases rests on the fitted energy of W, with which that metal's compounds are usually off by 0.1 eV for each of its atoms, and seldom by over 0.3. Alloys and other metal-rich compounds of W are left out in r²SCAN+U, and one of them might lower the mixture.", "Spins are opposed in all of the W1–W1 pairs at 6.33 Å and in half at 7.36 Å. The spins form alternating (1 0 −1) layers, 4.9 Å apart.", "This is the lowest state found from 13 collinear starts. The list's distances and energies, per magnetic atom, are from rougher runs with fewer k-points, on the structure relaxed from parallel spins. With the two compared states relaxed and with the full k-points, this state lies 46 meV per magnetic atom below parallel spins. The list leaves out further states, from 0.0 up. The atoms that count as magnetic here are half of the W.", "This order ends lower than in the list, after a relaxation that strains the crystal by up to 1.2% and shifts atoms by up to 0.08 Å.", "The electrons with a U may settle in several states, and this is the lowest that a search found in this cell. The orbitals with a U have less symmetry than the starting structure, and the atoms were free to follow.", "A U works against bonds between atoms of Mo or W, and favours moments in their place. In our tests the U stretched the Mo–Mo pairs of four halides 0.6 to 0.7 Å beyond their measured lengths, which r²SCAN alone missed by 0.2 to 0.3. It stretched two other crystals' by 0.2, and left several as they were. In this crystal, atoms of Mo or W have moments, and their polyhedra share edges or faces. Not all such neighbours really bond. But if these do, their moments, their couplings and the gap may be false, and a form with shorter bonds may be more stable. An oxide may also seem much more stable than it is: of 36 with such moments, the U lowered the energy above the hull in 28, and by over 100 meV per atom in 11."]}}